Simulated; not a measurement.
{"formula": "HgSb4S8", "space_group": "C2/c", "property": "Bader charges", "method": {"name": "r²SCAN+rVV10, with Bader's analysis of the density", "program": "our DFT code", "known_error": "In our tests on over 100 crystals, our DFT code's and VASP's mean charges of an element differed by 0.01 e in the median, and by about 0.3 e at most, in perchlorates, where our DFT code's match a calculation with all the electrons."}, "notes": ["Sites are numbered by element in the order of the structure's list, and are given only where an element's atoms differ by 0.05 e or more.", "A Bader charge is not an oxidation state: in a salt it's usually smaller, and in an alloy it also counts how the atoms share the space.", "Our own script averages the atoms' charges, and gives any maximum of the density on a bond between two like atoms of a non-metal or metalloid to those atoms.", "The values leave out spin–orbit coupling.", "The remaining notes are on the crystal's structure and ground state.", "The gap in r²SCAN+rVV10 is typically 20 to 30% too narrow, by our tests."], "structure": {"cell": {"a": 21.714, "b": 3.926, "c": 30.305, "beta": 104.1}, "sites": [["Hg", "4a", 0, 0, 0], ["Hg", "4e", 0, 0.5022, 0.25], ["Sb", "8f", 0.0745, 0.0202, 0.8693], ["Sb", "8f", 0.0746, 0.4828, 0.1193], ["Sb", "8f", 0.2142, 0.4727, 0.0423], ["Sb", "8f", 0.2142, 0.0449, 0.7921], ["S", "8f", 0.0387, 0.0023, 0.672], ["S", "8f", 0.0387, 0.4982, 0.4221], ["S", "8f", 0.0924, -0.0022, 0.5596], ["S", "8f", 0.0923, 0.4999, 0.3096], ["S", "8f", 0.1822, 0.4846, 0.2286], ["S", "8f", 0.1823, 0.0059, 0.9787], ["S", "8f", 0.2225, 0.0103, 0.6486], ["S", "8f", 0.2224, 0.4933, 0.8986]], "relaxed_in": "r²SCAN+rVV10", "starting_structure": "a measured one from the Crystallography Open Database"}, "values": {"mean_charges_e": {"Hg": 0.56, "Sb": 1.29, "S": -0.71}, "charges_of_unlike_sites_e": {"S1": -0.85, "S2": -0.85, "S3": -0.72, "S4": -0.72, "S5": -0.83, "S6": -0.83, "S7": -0.46, "S8": -0.46}, "mean_basin_volumes_Å3": {"Hg": 25.5, "Sb": 21.3, "S": 25.3}}, "ground_state": {"method": "r²SCAN+rVV10", "program": "our DFT code", "energy_above_hull_meV_per_atom": 0, "magnetic_order": "none"}, "run_times": {"this_property": ["Our DFT code, r²SCAN+rVV10 single point with Bader charges (52 atoms, 40 k-points): 78 s on 16 vCPUs (AMD EPYC)."]}}